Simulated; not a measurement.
{"formula": "RbTlMgBr6", "space_group": "P312", "property": "relaxed structure and formation energy", "method": {"name": "r²SCAN+rVV10", "program": "dft"}, "notes": ["A learned potential took the relaxation's first steps, and DFT finished it. No distortion of lower symmetry was looked for, except any that an order of spins or orbitals brings, so the crystal may be unstable against one.", "The values with spin–orbit coupling rest on a further run, with no atom moved. All the others leave it out.", "The hull is built from a list of measured and predicted phases of these elements, in the same method. Most of those were relaxed by a learned potential and then loosely by DFT, which in a few left the potential's cell as it was.", "Without spin–orbit coupling, which lowers free atoms of Tl, Pb, Bi and Po, the cohesive energy is too high.", "The formation energy is relative to bcc Rb, hcp Tl, hcp Mg and solid Br₂.", "Our list of phases has no other structure of this formula, so none was compared.", "The gap of a halide in r²SCAN+rVV10 is typically 25 to 35% too narrow, by our tests.", "With spin–orbit coupling a gap in r²SCAN+rVV10 is usually too narrow, so it needn't be nearer the real one than the gap without."], "structure": {"cell": {"a": 6.996, "c": 7.454}, "sites": [["Rb", "1a", 0, 0, 0], ["Tl", "1d", "1/3", "2/3", 0.5], ["Mg", "1f", "2/3", "1/3", 0.5], ["Br", "6l", 0.3755, 0.01, 0.2886]], "relaxed_in": "r²SCAN+rVV10", "before_relaxation": {"source": "a calculated one from the Alexandria database", "space_group": "P312", "cell": {"a": 7.135, "c": 7.717}, "sites": [["Rb", "1a", 0, 0, 0], ["Tl", "1d", "1/3", "2/3", 0.5], ["Mg", "1f", "2/3", "1/3", 0.5], ["Br", "6l", 0.38, 0.0114, 0.2931]]}}, "values": {"formation_energy_eV_per_atom": -1.264, "energy_above_hull_meV_per_atom": 29, "cohesive_energy_eV_per_atom": 2.81, "band_gap_eV": 2.04, "gap_is_direct": false, "least_direct_gap_eV": 2.06, "density_g_per_cm3": 4.17, "volume_Å3_per_atom": 35.11, "magnetic_order": "none", "formation_energy_with_spin_orbit_eV_per_atom": -1.254, "band_gap_with_spin_orbit_eV": 1.92, "least_direct_gap_with_spin_orbit_eV": 1.94, "dimensions_of_bonding": 3, "is_polar": false, "nearest_neighbours_Å": {"Mg–Br": 2.67, "Tl–Br": 2.76, "Rb–Br": 3.37}, "neighbours": {"Rb": "6 Br at 3.37 Å [RbBr₆ octahedron, angles 84 to 98°]", "Tl": "6 Br at 2.76 Å [TlBr₆ octahedron, angles 82 to 97°]", "Mg": "6 Br at 2.67 Å [MgBr₆ octahedron, angles 86 to 97°]", "Br": "1 Mg at 2.67 Å, 1 Tl at 2.76 Å and 1 Rb at 3.37 Å"}, "lowest_mixture_of_other_formulas": [{"formula": "Rb3Tl2Br9", "space_group": "P2_1/c", "share_of_atoms": 0.518, "formation_energy_eV_per_atom": -1.229, "structure_is_by_analogy": true}, {"formula": "MgBr2", "space_group": "P-3m1", "share_of_atoms": 0.333, "formation_energy_eV_per_atom": -1.71, "structure_is_from": "the Materials Project"}, {"formula": "TlBr3", "space_group": "C2/m", "share_of_atoms": 0.148, "formation_energy_eV_per_atom": -0.577, "structure_is_by_analogy": true}], "energy_above_that_mixture_meV_per_atom": 29}, "notes_on_the_results": {"notes": ["Through its 6 Br, Tl shares edges with 3 Mg. Through its 6 Br, Mg shares edges with 3 Tl. That count leaves out Rb.", "No moments survive from a start with parallel spins.", "The band gap is indirect, from a point near k = (0, 0, 0.33) to Γ. At their nearest, the two edges' k-points lie 0.28 Å⁻¹ apart. The least direct gap lies at Γ. Here k is in the reciprocal axes of the conventional cell."], "on_the_method": {"known_error": "On compounds with a large volume per atom in our tests, it missed measured formation enthalpies by 0.06 eV per atom and volumes by 1.7% on average. Its competing phases and elements may have used any of our builds. Put on one zero, their energies agreed within 0.13 meV per atom in nine of ten, but about one magnetic run in fifty ended in another state."}}, "run_times": {"relaxation_and_ground_state": ["The learned potential PET-MAD, first guess at the structure, which DFT may not use (9 atoms): 12 s on 4 vCPUs (AMD EPYC).", "r²SCAN+rVV10 single point, 2 runs (9 atoms): 5 s (3×3×3 k-mesh) and 10 s (48 k-points, spin-polarised) on 4 vCPUs.", "r²SCAN+rVV10 relaxation (9 atoms, 48 k-points, 8 steps): 19 s on 4 vCPUs (AMD EPYC).", "r²SCAN+rVV10 relaxation (9 atoms, 150 k-points, 2 steps): 7 s on 16 vCPUs (Intel Xeon).", "r²SCAN+rVV10 single point with band energies, 2 runs (9 atoms, 48 k-points): 6 s (bands at 10 k-points) and 13 s (bands at 34 k-points) on 4 vCPUs.", "r²SCAN+rVV10+SOC single point with band energies, 2 runs (9 atoms, 3×3×3 k-mesh): 5 s (bands at 10 k-points) and 8 s (with a search for the band edges over many further k-points) on 16 vCPUs.", "Together these used 9.7 vCPU-minutes."]}}